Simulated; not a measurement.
{"formula": "CsTiBr3", "space_group": "C2/m", "property": "phonon spectrum", "method": {"name": "harmonic phonons by finite displacements in r²SCAN+U+rVV10", "program": "The DFT code for the forces and phonopy 4.13 for the interpolation, with our own scripts for the force constants and sums", "known_error": "In our tests of r²SCAN on magnetic insulators, mostly with a U, the highest optical frequency at Γ, without any longitudinal shift, was typically 1% from the measured one and at worst 35% (17 crystals), and the entropy, which lacks the spins' part, up to 22% too low (4)."}, "notes": ["The force constants are from frozen waves at 8 distinct wavevectors, on a superlattice that is at least 12 Å across.", "Its magnetic state has less symmetry than its space group, as has any distortion that comes with it, which can split modes, and where it makes two kinds of one named point, the softer is listed.", "The LO–TO splitting is from Born charges and ε∞ found by perturbation theory with PBEsol+U, on the crystal as relaxed in PBEsol+U, with a U of 4 eV on Ti, so the longitudinal modes and the highest frequency are less sure than the rest.", "The sums over the modes are given whether or not the crystal survives to each temperature, and leave out anharmonicity, thermal expansion and the spins' part.", "An instability between the calculated wavevectors could be missed, as could a weak one to a uniform strain.", "The Debye temperature is that of a Debye spectrum with the same mean frequency, and can lie far from the usual one, which rests on the sound waves.", "The dispersion's lines are in the reciprocal axes of the conventional cell, and run from Γ up to the wave that doubles the primitive cell. A point with * is interpolated, which is least sure for the lowest branches, and can make a real mode imaginary. At ζ = 0 the longitudinal modes have their shift for that direction. The moments make some equivalent directions unlike. Each line is only one of those, and its indices don't say which.", "Wavevectors q are in the reciprocal axes of the conventional cell.", "The remaining notes are on the crystal's structure and ground state.", "The crystal's structure is within 0.1 Å of space group P6_3/mmc.", "In our tests on five chlorides and bromides, the gap in r²SCAN with a U was up to 1.5 eV too narrow.", "r²SCAN+U+rVV10 can choose the wrong magnetic order, or give one to a crystal that really has none.", "With a U, an order of the d orbitals can distort a crystal far more than it really does."], "caution": "Some of these results are doubtful; see the notes after them.", "structure": {"cell": {"a": 13.143, "b": 7.563, "c": 6.491, "beta": 90.43}, "sites": [["Cs", "4i", 0.3331, 0, 0.2499], ["Ti", "2a", 0, 0, 0], ["Ti", "2c", 0, 0, 0.5], ["Br", "4i", 0.165, 0, 0.7528], ["Br", "8j", 0.0818, 0.2482, 0.2539]], "relaxed_in": "r²SCAN+U+rVV10 (U = 1.4 eV on Ti)", "starting_structure": "a measured one from the Crystallography Open Database"}, "values": {"has_imaginary_modes": false, "highest_frequency_cm-1": 254, "optical_frequencies_at_gamma_cm-1": [38, 41, 41, 45, 47, 57, 58, 72, 83, 84, 85, 86, 90, 96, 98, 98, 118, 129, 129, 130, 161, 191, 195, 199, 235, 238, 254], "frequencies_at_zone_boundary_cm-1": {"q = (1/2, 1/2, 0)": [15, 32, 35, 37, 38, 51, 57, 57, 58, 62, 81, 82, 85, 86, 86, 91, 92, 96, 98, 112, 128, 129, 141, 155, 191, 195, 198, 235, 246, 253], "q = (1, 0, 0)": [16, 31, 35, 38, 38, 51, 56, 56, 58, 63, 81, 81, 85, 86, 88, 90, 92, 97, 98, 111, 128, 128, 142, 156, 191, 195, 198, 238, 243, 253], "q = (0, 0, 1/2)": [31, 31, 31, 32, 41, 42, 55, 56, 57, 58, 58, 62, 82, 84, 99, 100, 101, 101, 111, 112, 112, 113, 144, 153, 209, 214, 216, 223, 241, 249], "q = (1, 0, 1/2)": [37, 37, 39, 40, 50, 51, 53, 54, 57, 60, 70, 72, 79, 79, 95, 95, 101, 101, 112, 113, 117, 121, 139, 148, 208, 217, 220, 223, 234, 237], "q = (1/2, 1/2, 1/2)": [37, 37, 40, 41, 51, 52, 53, 54, 57, 60, 69, 72, 79, 79, 95, 95, 100, 101, 112, 113, 118, 120, 139, 147, 210, 214, 216, 227, 233, 236]}, "dispersion_cm-1": {"(ζ, 0, 0)": {"ζ = 0": [0, 0, 0, 38, 41, 41, 45, 47, 57, 72, 72, 83, 84, 85, 86, 90, 96, 98, 100, 118, 129, 129, 130, 161, 191, 195, 199, 238, 249, 254], "ζ = 1/2*": [10, 20, 35, 37, 39, 42, 48, 49, 59, 71, 75, 83, 85, 85, 86, 90, 96, 96, 100, 114, 128, 128, 136, 158, 191, 195, 199, 238, 247, 253], "ζ = 1": [16, 31, 35, 38, 38, 51, 56, 56, 58, 63, 81, 81, 85, 86, 88, 90, 92, 97, 98, 111, 128, 128, 142, 156, 191, 195, 198, 238, 243, 253]}, "(0, ζ, 0)": {"ζ = 0": [0, 0, 0, 38, 41, 41, 45, 47, 58, 71, 73, 83, 84, 85, 86, 90, 96, 98, 101, 118, 129, 129, 130, 161, 191, 195, 199, 235, 253, 254], "ζ = 1/2*": [15, 33, 36, 36, 43, 48, 53, 56, 61, 63, 80, 84, 84, 85, 86, 91, 93, 96, 98, 111, 128, 132, 138, 155, 191, 195, 198, 238, 247, 250], "ζ = 1": [16, 31, 35, 38, 38, 51, 56, 56, 58, 63, 81, 81, 85, 86, 88, 90, 92, 97, 98, 111, 128, 128, 142, 156, 191, 195, 198, 238, 243, 253]}, "(0, 0, ζ)": {"ζ = 0": [0, 0, 0, 38, 41, 45, 47, 53, 57, 59, 72, 83, 84, 85, 86, 90, 96, 98, 98, 118, 129, 129, 130, 161, 192, 195, 232, 235, 238, 254], "ζ = 1/4*": [13, 14, 35, 39, 43, 44, 47, 56, 56, 59, 67, 68, 69, 94, 97, 98, 99, 100, 102, 106, 124, 124, 137, 158, 199, 200, 229, 233, 236, 252], "ζ = 1/2": [31, 31, 31, 32, 41, 42, 55, 56, 57, 58, 58, 62, 82, 84, 99, 100, 101, 101, 111, 112, 112, 113, 144, 153, 209, 214, 216, 223, 241, 249]}}, "density_of_states": {"bin_width_cm-1": 20, "percent_of_modes": [1, 11, 19, 12, 17, 8, 8, 4, 0, 4, 5, 6, 5]}, "mean_frequency_cm-1": 108, "mean_frequency_by_element_cm-1": {"Cs": 47, "Ti": 192, "Br": 100}, "debye_temperature_of_the_mean_frequency_K": 207, "widest_gap_cm-1": 30, "branch_groups": [{"branches": 24, "range_cm-1": [0, 161], "kinetic_energy_percent": {"Br": 70, "Cs": 25}}, {"branches": 6, "range_cm-1": [191, 254], "kinetic_energy_percent": {"Ti": 79, "Br": 20}}], "zero_point_energy_meV_per_atom": 20.0, "vibrational_free_energy_meV_per_atom": {"50 K": 18, "100 K": 10, "200 K": -21, "298 K": -64, "600 K": -239, "1000 K": -531}, "vibrational_entropy_J_per_K_mol_atoms": {"50 K": 10.0, "100 K": 21.7, "200 K": 36.9, "298 K": 46.4, "600 K": 63.6, "1000 K": 76.3}, "isochoric_heat_capacity_J_per_K_mol_atoms": {"50 K": 13.5, "100 K": 19.9, "200 K": 23.4, "298 K": 24.2, "600 K": 24.8, "1000 K": 24.9}, "isochoric_specific_heat_at_298_K_J_per_g_K": 0.288, "mean_on_site_force_constant_N_per_m": {"Cs": 19, "Ti": 115, "Br": 57}, "rms_displacement_along_one_axis_at_298_K_Å": {"Cs": 0.182, "Ti": 0.134, "Br": 0.152}, "rms_displacement_along_one_axis_at_0_K_Å": {"Cs": 0.054, "Ti": 0.051, "Br": 0.052}, "rms_displacement_by_axis_at_298_K_Å": {"Cs": {"a": 0.166, "b": 0.167, "c": 0.209}, "Ti": {"a": 0.132, "b": 0.132, "c": 0.139}, "Br": {"a": 0.148, "b": 0.147, "c": 0.161}}}, "ground_state": {"method": "r²SCAN+U+rVV10", "program": "dft", "energy_above_hull_meV_per_atom": 0, "magnetic_order": "antiferromagnetic", "kind_of_order_is_decided_in_this_method": false}, "notes_on_the_results": {"notes": ["The optical frequencies at Γ are without the shift of the longitudinal modes, which takes none above the highest.", "The zone's boundary is listed only where a wave doubles the cell. The softest mode there has 79% of its kinetic energy on Br and 16% on Ti, and moves the atoms mostly along c.", "The forces are those of its calculated antiferromagnetic order at 0 K.", "Its d or f orbitals are ordered, and how its modes split depends on which of their states the search found.", "The remaining notes are on the crystal's structure and ground state.", "The crystal's relaxation began in space group P6_3/mmc with 10 atoms in the primitive cell, and didn't keep that symmetry.", "The magnetic order is undecided, since the lowest states are too close to rank with confidence.", "The gap depends on the order: in r²SCAN+U+rVV10 and on the same k-points, another state, with a net moment of 2.0 μB per formula unit, has a gap that is 0.12 eV narrower."]}, "run_times": {"this_property": ["r²SCAN+U+rVV10 single point, 151 runs (spin-polarised): from 27 s (20 atoms, 32 k-points) to 1.9 min (40 atoms, 16 k-points) on 16 vCPUs (AMD EPYC), summing to 2.9 h.", "PBEsol+U single point, 4 runs (20 atoms, spin-polarised): from 12 s (8 k-points, light settings) to 40 s (18 k-points) on 4 vCPUs (AMD EPYC), summing to 1.7 min.", "PBEsol+U single point (20 atoms, 60 k-points, spin-polarised): 20 s on 16 vCPUs (AMD EPYC).", "PBEsol+U search for the lowest filling of the orbitals, 2 runs (20 atoms, 4 k-points, spin-polarised, light settings): 11 to 55 s each on 4 vCPUs (AMD EPYC).", "PBEsol+U relaxation (20 atoms, 18 k-points, spin-polarised, 7 steps): 26 s on 16 vCPUs (AMD EPYC).", "PBEsol+U single point with band energies, 2 runs (20 atoms, 60 k-points, spin-polarised): 27 s (bands at 36 k-points) and 30 s (bands at 62 k-points) on 16 vCPUs (AMD EPYC).", "PBEsol+U DFPT permittivity and Born charges with their ground state (20 atoms, 18 k-points, further k-points of its own for the field's response, spin-polarised): 2.1 min on 16 vCPUs (AMD EPYC).", "phonopy, phonon spectrum and thermal properties from given force constants (10 atoms): 2 s on 4 vCPUs (AMD EPYC).", "phonopy, phonon density of states from given force constants (10 atoms): 2 s on 4 vCPUs (AMD EPYC).", "phonopy, phonon dispersion from given force constants (10 atoms): 1 s on 4 vCPUs (AMD EPYC).", "Together these used 48 vCPU-hours."]}}